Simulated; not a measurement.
{"formula": "AgGeSbO5", "space_group": "C2/c", "property": "point defect", "of": {"defect": "Gd on Ag's site"}, "method": {"name": "HSE06 supercell at one k-point, with the atoms held where r²SCAN left them after a search in PBEsol, and corrected for its size, with the 4f electrons of Gd held in the core, as many as Gd³⁺ has", "program": "VASP 6.6.1, with our DFT code for the band gap and the permittivities, and pydefect 0.10.1 for the correction", "known_error": "This sort of defect wasn't checked systematically, but donors' levels deeper than 0.1 eV were 0.3 eV from measured ones on average, and anion vacancies' 0.5 eV; any level at which the 4f shell of Gd gains or loses an electron is missing, and so is any charge that needs one."}, "notes": ["Charges from +2 to 0 were calculated, in a supercell of 80 atoms whose images lie 10.3 Å apart. There, at one mean-value k-point, away from Γ, VASP relaxed ten defect structures with PBEsol, and then, with r²SCAN, the best at each charge that the defect held. A relaxation stops, often at its first step in the second functional, once it is predicted to gain under 4 meV more in the first or 8 meV in the second, and that gain is counted. One that runs out of steps may have up to 50 meV left. The size correction (after Kumagai and Oba) uses a static permittivity of 9.2 to 12.0 by axis.", "The 4f electrons of Gd are held in the core, so any band edge, level or trapping that they would bring is left out.", "Only the nearest neighbours are listed, so longer bonds may be left out.", "The remaining notes are on the crystal's structure and ground state.", "r²SCAN puts Cu's and Ag's filled d levels too high, so such a compound's gap is typically 0.8 to 1.5 eV too narrow, and can close."], "caution": "Some of these results are doubtful; see the notes after them.", "values": {"host_band_gap_eV": 2.1, "stable_charges": null, "transition_levels": [{"charges": "+2/+1", "above_valence_band_eV": null, "below_conduction_band_eV": null}, {"charges": "+1/0", "above_valence_band_eV": null, "below_conduction_band_eV": null}]}, "structure": {"cell": {"a": 6.84, "b": 8.999, "c": 7.301, "beta": 115.1}, "sites": [["Ag", "4e", 0, 0.3361, 0.25], ["Ge", "4e", 0, 0.6876, 0.25], ["Sb", "4a", 0, 0, 0], ["O", "4e", 0, 0.0754, 0.25], ["O", "8f", 0.1061, 0.2003, 0.6164], ["O", "8f", 0.1964, 0.4319, 0.9195]], "relaxed_in": "r²SCAN", "starting_structure": "a calculated one from the Alexandria database"}, "ground_state": {"method": "r²SCAN", "program": "our DFT code", "energy_above_hull_meV_per_atom": 17, "magnetic_order": "none"}, "notes_on_the_results": {"notes": ["VASP then ran HSE06 on two of the defect's structures and on the perfect cell, with the atoms held. Those are the states that were stable in r²SCAN or might become so, and the hybrid hasn't tested any other charge. The valence-band top is the perfect cell's highest level, moved by r²SCAN's step from its k-point to the true top, and the gap of 2.1 eV is HSE06's by our DFT code. These values leave out spin–orbit coupling, which narrows the ground state's gap by 0.05 eV.", "As the Fermi level rises through the gap, the defect's charge seems to go from +2 to +1, then 0. (+2/+1) isn't settled: at a charge of +1, not every starting structure settled in the search for a distortion that traps its electron. (+1/0) isn't settled: at a charge of +1, not every starting structure settled in the search for a distortion that traps its electron. It isn't known whether the defect can turn negative.", "Counting from the valence-band top, the study from r²SCAN's energies, in the same gap, has (+2/+1) not settled; (+1/0) not settled. Not all of that study's levels are settled.", "At a charge of +2, it has 7 O at 2.29 to 2.45 Å, where Ag had 7 O at 2.35 to 2.74 Å.", "In HSE06 some of the charge is in a band at a charge of +1, so that state is left out.", "These further numbers aren't settled. A state at a charge of +1 isn't counted, since some of the charge is in a band. If it is counted, then by HSE06's own states, at +2 and +1, (+2/+1) lies 0.09 eV inside the conduction band. The energy of so spread an electron depends on the cell. At its one k-point, the perfect crystal's lowest empty level lies 0.61 eV above the conduction-band bottom, and the electron gains up to 0.13 eV by exchange with itself."]}, "run_times": {"this_property": ["Our DFT code, r²SCAN single point (16 atoms, 48 k-points): 9 s on 4 vCPUs (Intel Xeon).", "Our DFT code, HSE06 single point with band energies (16 atoms, 84 k-points, bands at 2 k-points): 87 s on 16 vCPUs (AMD EPYC).", "Our DFT code, r²SCAN single point with band energies (16 atoms, 100 k-points, bands at 4 k-points): 13 s on 4 vCPUs (Intel Xeon).", "Our DFT code, r²SCAN DFPT Γ-point phonons, permittivity and Born charges with their ground state (16 atoms, 120 k-points, further k-points of its own for the field's response): 1.9 min on 16 vCPUs (AMD EPYC).", "pydefect, finite-size charge corrections, 8 runs: 2 to 4 s each on 4 vCPUs (AMD EPYC), summing to 25 s.", "Its runs, timed or not, include those on the perfect crystal, and the semilocal search for the defect's structures."]}}